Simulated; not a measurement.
{"material": "amorphous Nb₀.₉Hf₀.₁O₂.₄₅ on GaN", "family": "amorphous insulators on GaN and silicon carbide", "design": {"channel": "GaN", "host": "Nb", "guest": "Hf", "share": 0.1, "nitrogen": 0}, "what": "one periodic stack of amorphous Nb₀.₉Hf₀.₁O₂.₄₅ and GaN(0001), with two interfaces", "formula": "Ga120Hf3Nb28H18N120O85", "method": "Quenched from the melt with the learned potential PET-MAD, and partly relaxed in r²SCAN with the channel's inner planes held. The barriers use this stack's line-up, HSE06 edges for the channel, and dielectric-dependent PBE0 edges for the vibrating glass. The channel is two mirrored halves, whose backs are capped with hydrogen and face each other across a gap.", "check_against_measurements": {"summary": "Barriers for holes were compared with 18 photoemission values from three groups, mostly of simple oxides on GaN. A change of insulator within one group's values was 0.63 eV off, against 1.03 eV for predicting no change, but among the metal oxides alone it was hardly better than predicting no change. Barriers for electrons failed the same check (1.6 eV off, no better than no change), and oxynitrides, the interface's own dipole and the other properties are unchecked.", "properties": {"barrier for holes": {"bar": "missed, with an error in a change of 0.63 eV, where 0.5 was allowed and predicting no change gives 1.03", "least_change_taken_as_resolved": "0.65 eV"}}, "failed": {"barrier for electrons": "an error in a change of 1.63 eV, against a bar of 0.50 and 1.60 for predicting no change"}}, "known_limit": "Against 12 measured cases on GaN and SiC, ten of this method's conduction edges were within about 0.8 eV, as often high as low. MgO's was about 3 eV too low, and that of an oxide of Al and Ti 1.5 eV too high. So a change in the barrier for electrons between insulators was no better than predicting none.", "caveats": ["By our own rule, a cell is partly crystallised if its cations' strongest Bragg peak is over half a perfect crystal's. Glassy ones have 0.15 to 0.4 of it, and some lie between.", "The hybrid's gaps of these glasses can miss those of real films by about 2 eV either way. Silica's is 9.9 eV against a measured 8.9 (Afanas'ev and Stesmans, 2000), and MgO's barriers on GaN are 2.3 eV for holes and 0.1 for electrons, against a measured 1.2 and 2.8 (Supardan and colleagues, 2019)."], "quench_ps": 13.8, "partly_crystallised": false, "strongest_bragg_peak_of_the_cations": 0.413, "barriers_ev": {"electrons": 0.696, "holes": 1.5}, "r2scan_gap_at_one_k_point_ev": 2.321, "largest_force_left_ev_angstrom": 0.049, "structure_from_learned_potential": {"lattice_angstrom": [[9.567, 5.524, 0.0], [-9.567, 5.524, 0.0], [0.0, 0.0, 52.967]], "sites_fractional": [["Ga", 0.0005, 0.5043, 0.5312], ["Ga", 0.1641, 0.8345, 0.5312], ["Ga", 0.9991, 0.0029, 0.5311], ["Ga", 0.1674, 0.3398, 0.5298], ["Ga", 0.3405, 0.6725, 0.5293], ["Ga", 0.3298, 0.1656, 0.5304], ["Ga", 0.4994, 0.5022, 0.5279], ["Ga", 0.6668, 0.8337, 0.5274], ["Ga", 0.5021, 0.9998, 0.5295], ["Ga", 0.6646, 0.3406, 0.5305], ["Ga", 0.8328, 0.6707, 0.5297], ["Ga", 0.8345, 0.1708, 0.5285], ["N", 0.1692, 0.6695, 0.519], ["N", 0.3332, 0.9991, 0.5186], ["N", 0.1643, 0.1704, 0.5185], ["N", 0.3326, 0.5027, 0.5168], ["N", 0.5025, 0.8365, 0.516], ["N", 0.4945, 0.3311, 0.5174], ["N", 0.6671, 0.6669, 0.5163], ["N", 0.835, 0.004, 0.5174], ["N", 0.6663, 0.1726, 0.5186], ["N", 0.835, 0.5038, 0.5181], ["N", 0.0004, 0.8376, 0.5177], ["N", 0.0014, 0.3399, 0.5175], ["Ga", 0.1668, 0.667, 0.4815], ["Ga", 0.333, 0.9994, 0.4813], ["Ga", 0.1661, 0.1671, 0.4813], ["Ga", 0.333, 0.5003, 0.4804], ["Ga", 0.5, 0.8335, 0.48], ["Ga", 0.499, 0.3324, 0.4807], ["Ga", 0.6671, 0.6665, 0.4801], ["Ga", 0.8345, 0.0007, 0.4807], ["Ga", 0.6664, 0.1677, 0.4811], ["Ga", 0.8339, 0.5005, 0.4812], ["Ga", 0.0002, 0.8341, 0.4811], ["Ga", 0.0008, 0.3351, 0.4808], ["N", 0.0, 0.5, 0.4686], ["N", 0.1667, 0.8333, 0.4686], ["N", 0.0, 0.0, 0.4686], ["N", 0.1667, 0.3333, 0.4686], ["N", 0.3333, 0.6667, 0.4686], ["N", 0.3333, 0.1667, 0.4686], ["N", 0.5, 0.5, 0.4686], ["N", 0.6667, 0.8333, 0.4686], ["N", 0.5, 0.0, 0.4686], ["N", 0.6667, 0.3333, 0.4686], ["N", 0.8333, 0.6667, 0.4686], ["N", 0.8333, 0.1667, 0.4686], ["Ga", 0.0, 0.5, 0.4317], ["Ga", 0.1667, 0.8333, 0.4317], ["Ga", 0.0, 0.0, 0.4317], ["Ga", 0.1667, 0.3333, 0.4317], ["Ga", 0.3333, 0.6667, 0.4317], ["Ga", 0.3333, 0.1667, 0.4317], ["Ga", 0.5, 0.5, 0.4317], ["Ga", 0.6667, 0.8333, 0.4317], ["Ga", 0.5, 0.0, 0.4317], ["Ga", 0.6667, 0.3333, 0.4317], ["Ga", 0.8333, 0.6667, 0.4317], ["Ga", 0.8333, 0.1667, 0.4317], ["N", 0.1667, 0.6667, 0.4196], ["N", 0.3333, 1.0, 0.4196], ["N", 0.1667, 0.1667, 0.4196], ["N", 0.3333, 0.5, 0.4196], ["N", 0.5, 0.8333, 0.4196], ["N", 0.5, 0.3333, 0.4196], ["N", 0.6667, 0.6667, 0.4196], ["N", 0.8333, 1.0, 0.4196], ["N", 0.6667, 0.1667, 0.4196], ["N", 0.8333, 0.5, 0.4196], ["N", 0.0, 0.8333, 0.4196], ["N", 1.0, 0.3333, 0.4196], ["Ga", 0.1667, 0.6667, 0.3826], ["Ga", 0.3333, 1.0, 0.3826], ["Ga", 0.1667, 0.1667, 0.3826], ["Ga", 0.3333, 0.5, 0.3826], ["Ga", 0.5, 0.8333, 0.3826], ["Ga", 0.5, 0.3333, 0.3826], ["Ga", 0.6667, 0.6667, 0.3826], ["Ga", 0.8333, 1.0, 0.3826], ["Ga", 0.6667, 0.1667, 0.3826], ["Ga", 0.8333, 0.5, 0.3826], ["Ga", 0.0, 0.8333, 0.3826], ["Ga", 1.0, 0.3333, 0.3826], ["N", 0.0, 0.5, 0.3705], ["N", 0.1667, 0.8333, 0.3705], ["N", 0.0, 0.0, 0.3705], ["N", 0.1667, 0.3333, 0.3705], ["N", 0.3333, 0.6667, 0.3705], ["N", 0.3333, 0.1667, 0.3705], ["N", 0.5, 0.5, 0.3705], ["N", 0.6667, 0.8333, 0.3705], ["N", 0.5, 0.0, 0.3705], ["N", 0.6667, 0.3333, 0.3705], ["N", 0.8333, 0.6667, 0.3705], ["N", 0.8333, 0.1667, 0.3705], ["Ga", 0.0, 0.5, 0.3336], ["Ga", 0.1667, 0.8333, 0.3336], ["Ga", 0.0, 0.0, 0.3336], ["Ga", 0.1667, 0.3333, 0.3336], ["Ga", 0.3333, 0.6667, 0.3336], ["Ga", 0.3333, 0.1667, 0.3336], ["Ga", 0.5, 0.5, 0.3336], ["Ga", 0.6667, 0.8333, 0.3336], ["Ga", 0.5, 0.0, 0.3336], ["Ga", 0.6667, 0.3333, 0.3336], ["Ga", 0.8333, 0.6667, 0.3336], ["Ga", 0.8333, 0.1667, 0.3336], ["N", 0.1667, 0.6667, 0.3215], ["N", 0.3333, 1.0, 0.3215], ["N", 0.1667, 0.1667, 0.3215], ["N", 0.3333, 0.5, 0.3215], ["N", 0.5, 0.8333, 0.3215], ["N", 0.5, 0.3333, 0.3215], ["N", 0.6667, 0.6667, 0.3215], ["N", 0.8333, 1.0, 0.3215], ["N", 0.6667, 0.1667, 0.3215], ["N", 0.8333, 0.5, 0.3215], ["N", 0.0, 0.8333, 0.3215], ["N", 1.0, 0.3333, 0.3215], ["H", 0.3333, 1.0, 0.3022], ["H", 0.1667, 0.1667, 0.3022], ["H", 0.3333, 0.5, 0.3022], ["H", 0.5, 0.8333, 0.3022], ["H", 0.6667, 0.6667, 0.3022], ["H", 0.6667, 0.1667, 0.3022], ["H", 0.8333, 0.5, 0.3022], ["H", 0.0, 0.8333, 0.3022], ["H", 1.0, 0.3333, 0.3022], ["Ga", 0.0012, 0.5051, 0.9989], ["Ga", 0.1683, 0.8332, 0.9978], ["Ga", 1.0, 0.9987, 0.0016], ["Ga", 0.166, 0.3363, 0.0008], ["Ga", 0.3395, 0.6736, 0.9976], ["Ga", 0.3321, 0.1696, 0.0007], ["Ga", 0.4987, 0.5012, 0.0001], ["Ga", 0.669, 0.8339, 0.9995], ["Ga", 0.4983, 0.0021, 0.0007], ["Ga", 0.6664, 0.337, 0.0024], ["Ga", 0.8355, 0.6651, 0.0], ["Ga", 0.8317, 0.1655, 0.0007], ["N", 0.1716, 0.6693, 0.0109], ["N", 0.3295, 0.001, 0.0118], ["N", 0.1638, 0.1681, 0.0125], ["N", 0.334, 0.5053, 0.0116], ["N", 0.5043, 0.8374, 0.0118], ["N", 0.4973, 0.3351, 0.013], ["N", 0.6679, 0.666, 0.0118], ["N", 0.8329, 0.0, 0.0125], ["N", 0.6657, 0.1683, 0.012], ["N", 0.8365, 0.5016, 0.0129], ["N", 0.0032, 0.8311, 0.0119], ["N", 0.9979, 0.3359, 0.0111], ["Ga", 0.168, 0.6675, 0.0481], ["Ga", 0.332, 0.9996, 0.0487], ["Ga", 0.1664, 0.1669, 0.0492], ["Ga", 0.3339, 0.5017, 0.0486], ["Ga", 0.5005, 0.8332, 0.0486], ["Ga", 0.4992, 0.3338, 0.0494], ["Ga", 0.667, 0.6665, 0.0487], ["Ga", 0.8328, 0.9994, 0.0492], ["Ga", 0.6663, 0.1665, 0.0491], ["Ga", 0.8347, 0.5009, 0.0493], ["Ga", 0.001, 0.8324, 0.0488], ["Ga", 0.9998, 0.3343, 0.0486], ["N", 0.0, 0.5, 0.0611], ["N", 0.1667, 0.8333, 0.0611], ["N", 0.0, 0.0, 0.0611], ["N", 0.1667, 0.3333, 0.0611], ["N", 0.3333, 0.6667, 0.0611], ["N", 0.3333, 0.1667, 0.0611], ["N", 0.5, 0.5, 0.0611], ["N", 0.6667, 0.8333, 0.0611], ["N", 0.5, 0.0, 0.0611], ["N", 0.6667, 0.3333, 0.0611], ["N", 0.8333, 0.6667, 0.0611], ["N", 0.8333, 0.1667, 0.0611], ["Ga", 0.0, 0.5, 0.0981], ["Ga", 0.1667, 0.8333, 0.0981], ["Ga", 0.0, 0.0, 0.0981], ["Ga", 0.1667, 0.3333, 0.0981], ["Ga", 0.3333, 0.6667, 0.0981], ["Ga", 0.3333, 0.1667, 0.0981], ["Ga", 0.5, 0.5, 0.0981], ["Ga", 0.6667, 0.8333, 0.0981], ["Ga", 0.5, 0.0, 0.0981], ["Ga", 0.6667, 0.3333, 0.0981], ["Ga", 0.8333, 0.6667, 0.0981], ["Ga", 0.8333, 0.1667, 0.0981], ["N", 0.1667, 0.6667, 0.1102], ["N", 0.3333, 1.0, 0.1102], ["N", 0.1667, 0.1667, 0.1102], ["N", 0.3333, 0.5, 0.1102], ["N", 0.5, 0.8333, 0.1102], ["N", 0.5, 0.3333, 0.1102], ["N", 0.6667, 0.6667, 0.1102], ["N", 0.8333, 1.0, 0.1102], ["N", 0.6667, 0.1667, 0.1102], ["N", 0.8333, 0.5, 0.1102], ["N", 0.0, 0.8333, 0.1102], ["N", 1.0, 0.3333, 0.1102], ["Ga", 0.1667, 0.6667, 0.1471], ["Ga", 0.3333, 1.0, 0.1471], ["Ga", 0.1667, 0.1667, 0.1471], ["Ga", 0.3333, 0.5, 0.1471], ["Ga", 0.5, 0.8333, 0.1471], ["Ga", 0.5, 0.3333, 0.1471], ["Ga", 0.6667, 0.6667, 0.1471], ["Ga", 0.8333, 1.0, 0.1471], ["Ga", 0.6667, 0.1667, 0.1471], ["Ga", 0.8333, 0.5, 0.1471], ["Ga", 0.0, 0.8333, 0.1471], ["Ga", 1.0, 0.3333, 0.1471], ["N", 0.0, 0.5, 0.1592], ["N", 0.1667, 0.8333, 0.1592], ["N", 0.0, 0.0, 0.1592], ["N", 0.1667, 0.3333, 0.1592], ["N", 0.3333, 0.6667, 0.1592], ["N", 0.3333, 0.1667, 0.1592], ["N", 0.5, 0.5, 0.1592], ["N", 0.6667, 0.8333, 0.1592], ["N", 0.5, 0.0, 0.1592], ["N", 0.6667, 0.3333, 0.1592], ["N", 0.8333, 0.6667, 0.1592], ["N", 0.8333, 0.1667, 0.1592], ["Ga", 0.0, 0.5, 0.1961], ["Ga", 0.1667, 0.8333, 0.1961], ["Ga", 0.0, 0.0, 0.1961], ["Ga", 0.1667, 0.3333, 0.1961], ["Ga", 0.3333, 0.6667, 0.1961], ["Ga", 0.3333, 0.1667, 0.1961], ["Ga", 0.5, 0.5, 0.1961], ["Ga", 0.6667, 0.8333, 0.1961], ["Ga", 0.5, 0.0, 0.1961], ["Ga", 0.6667, 0.3333, 0.1961], ["Ga", 0.8333, 0.6667, 0.1961], ["Ga", 0.8333, 0.1667, 0.1961], ["N", 0.1667, 0.6667, 0.2082], ["N", 0.3333, 1.0, 0.2082], ["N", 0.1667, 0.1667, 0.2082], ["N", 0.3333, 0.5, 0.2082], ["N", 0.5, 0.8333, 0.2082], ["N", 0.5, 0.3333, 0.2082], ["N", 0.6667, 0.6667, 0.2082], ["N", 0.8333, 1.0, 0.2082], ["N", 0.6667, 0.1667, 0.2082], ["N", 0.8333, 0.5, 0.2082], ["N", 0.0, 0.8333, 0.2082], ["N", 1.0, 0.3333, 0.2082], ["H", 0.3333, 1.0, 0.2275], ["H", 0.1667, 0.1667, 0.2275], ["H", 0.3333, 0.5, 0.2275], ["H", 0.5, 0.8333, 0.2275], ["H", 0.6667, 0.6667, 0.2275], ["H", 0.6667, 0.1667, 0.2275], ["H", 0.8333, 0.5, 0.2275], ["H", 0.0, 0.8333, 0.2275], ["H", 1.0, 0.3333, 0.2275], ["Nb", 0.8349, 0.3662, 0.9015], ["O", 0.9934, 0.2038, 0.6096], ["O", 0.6641, 0.3087, 0.8835], ["O", 0.2898, 0.129, 0.5642], ["Nb", 0.2421, 0.6326, 0.6363], ["Nb", 0.5717, 0.7924, 0.8637], ["O", 0.3498, 0.101, 0.8672], ["O", 0.3753, 0.7123, 0.9632], ["O", 0.5749, 0.3499, 0.614], ["O", 0.7364, 0.932, 0.6034], ["O", 0.7603, 0.9257, 0.8735], ["O", 0.1731, 0.8111, 0.862], ["O", 0.9956, 0.5119, 0.5673], ["O", 0.0645, 0.9408, 0.7123], ["Hf", 0.4755, 0.2114, 0.8967], ["O", 0.1827, 0.1576, 0.6109], ["O", 0.2981, 0.9944, 0.6125], ["O", 0.1253, 0.1579, 0.6631], ["O", 0.1279, 0.8135, 0.5657], ["Nb", 0.7557, 0.0925, 0.9336], ["O", 0.3614, 0.4923, 0.9213], ["O", 0.9538, 0.7879, 0.9246], ["O", 0.046, 0.9252, 0.7695], ["O", 0.809, 0.4969, 0.6548], ["O", 0.842, 0.3237, 0.6091], ["O", 0.4888, 0.5046, 0.964], ["O", 0.8177, 0.5393, 0.6034], ["Nb", 0.8187, 0.8411, 0.5875], ["O", 0.5994, 0.1803, 0.6454], ["Nb", 0.9732, 0.6548, 0.672], ["Nb", 0.2978, 0.3201, 0.9458], ["O", 0.8223, 0.6766, 0.5645], ["O", 0.167, 0.4643, 0.608], ["O", 0.4934, 0.3364, 0.9273], ["O", 0.043, 0.8476, 0.6663], ["O", 0.2613, 0.4858, 0.6503], ["Nb", 0.3385, 0.5219, 0.5858], ["O", 0.8735, 0.0012, 0.9229], ["O", 0.4404, 0.8503, 0.8692], ["O", 0.6952, 0.2187, 0.9254], ["O", 0.6439, 0.3802, 0.5634], ["O", 0.1771, 0.8197, 0.9614], ["O", 0.1688, 0.7795, 0.9153], ["Nb", 0.6195, 0.4888, 0.588], ["Hf", 0.5043, 0.6968, 0.9368], ["O", 0.3217, 0.2, 0.9668], ["O", 0.4063, 0.6957, 0.6085], ["Hf", 0.022, 0.1352, 0.8961], ["O", 0.1798, 0.3493, 0.9659], ["O", 0.8384, 0.6619, 0.9645], ["O", 0.1044, 0.4201, 0.8258], ["O", 0.1725, 0.379, 0.5648], ["O", 0.4268, 0.4539, 0.6048], ["O", 0.0131, 0.5221, 0.9132], ["Nb", 0.002, 0.6476, 0.9374], ["O", 0.985, 0.8408, 0.6032], ["Nb", 0.5467, 0.868, 0.5878], ["Nb", 0.2573, 0.7419, 0.8866], ["Nb", 0.3813, 0.4891, 0.8835], ["O", 0.5943, 0.9233, 0.9301], ["O", 0.8696, 0.2006, 0.5627], ["O", 0.3641, 0.8218, 0.6477], ["O", 0.1172, 0.6157, 0.6621], ["O", 0.1852, 0.3325, 0.879], ["O", 0.902, 0.229, 0.9063], ["O", 0.4569, 0.5981, 0.853], ["O", 0.532, 0.9778, 0.6121], ["O", 0.0805, 0.0135, 0.8797], ["O", 0.0022, 0.5404, 0.9647], ["Nb", 0.3515, 0.8844, 0.941], ["Nb", 0.1925, 0.0514, 0.739], ["O", 0.679, 0.8144, 0.9647], ["O", 0.6796, 0.8344, 0.5619], ["Nb", 0.7261, 0.3552, 0.6306], ["Nb", 0.8568, 0.9751, 0.8388], ["O", 0.5329, 0.6888, 0.8952], ["O", 0.9423, 0.0695, 0.8064], ["Nb", 0.1752, 0.9785, 0.8545], ["O", 0.2031, 0.0491, 0.8203], ["O", 0.2104, 0.5689, 0.8746], ["Nb", 0.1149, 0.2918, 0.6405], ["O", 0.9522, 0.884, 0.8395], ["O", 0.9139, 0.4019, 0.8677], ["O", 0.3987, 0.0287, 0.9175], ["O", 0.1159, 0.6681, 0.6129], ["O", 0.4649, 0.9992, 0.9666], ["O", 0.9459, 0.6237, 0.7034], ["O", 0.3089, 0.9972, 0.7451], ["Nb", 0.4181, 0.008, 0.638], ["O", 0.6616, 0.3775, 0.9691], ["O", 0.6734, 0.6633, 0.9301], ["Nb", 0.1697, 0.0274, 0.5906], ["Nb", 0.647, 0.4853, 0.9446], ["O", 0.7971, 0.502, 0.9232], ["Nb", 0.9955, 0.666, 0.5886], ["Nb", 0.9799, 0.3208, 0.5872], ["O", 0.5237, 0.9729, 0.5631], ["Nb", 0.0975, 0.0613, 0.7922], ["O", 0.3886, 0.6865, 0.5634], ["O", 0.9608, 0.1641, 0.8571], ["O", 0.6835, 0.6731, 0.6027], ["O", 0.2051, 0.1876, 0.7677], ["O", 0.4892, 0.5091, 0.5624], ["O", 0.9771, 0.9601, 0.9677], ["Nb", 0.1684, 0.0401, 0.6824], ["O", 0.2786, 0.1671, 0.7085], ["O", 0.991, 0.989, 0.5665], ["O", 0.3638, 0.7474, 0.9168], ["O", 0.979, 0.2984, 0.6543], ["Nb", 0.0609, 0.3744, 0.8566], ["O", 0.6666, 0.8525, 0.8301], ["O", 0.8142, 0.1415, 0.966], ["Nb", 0.8508, 0.8411, 0.9443], ["O", 0.1767, 0.1992, 0.9213], ["O", 0.4506, 0.3746, 0.8813], ["O", 0.3225, 0.0397, 0.6655]]}, "structure_after_r2scan": {"lattice_angstrom": [[9.567, 5.524, 0.0], [-9.567, 5.524, 0.0], [0.0, 0.0, 52.967]], "sites_fractional": [["Ga", 0.9994, 0.5008, 0.5311], ["Ga", 0.1632, 0.8309, 0.5316], ["Ga", 0.9984, 0.9991, 0.5313], ["Ga", 0.1661, 0.3365, 0.5295], ["Ga", 0.3397, 0.6693, 0.5292], ["Ga", 0.3288, 0.1621, 0.5306], ["Ga", 0.4989, 0.4996, 0.5278], ["Ga", 0.6665, 0.8308, 0.5274], ["Ga", 0.5017, 0.9965, 0.5298], ["Ga", 0.6639, 0.3375, 0.5304], ["Ga", 0.8323, 0.6674, 0.5298], ["Ga", 0.8337, 0.1678, 0.5285], ["N", 0.1684, 0.6666, 0.519], ["N", 0.3327, 0.996, 0.5189], ["N", 0.1637, 0.167, 0.5186], ["N", 0.3321, 0.4999, 0.5168], ["N", 0.5022, 0.8337, 0.5161], ["N", 0.4937, 0.3284, 0.5175], ["N", 0.6668, 0.6642, 0.5164], ["N", 0.8347, 0.0013, 0.5175], ["N", 0.6655, 0.1695, 0.5187], ["N", 0.8342, 0.5009, 0.5181], ["N", 0.0002, 0.8346, 0.5179], ["N", 0.0004, 0.337, 0.5174], ["Ga", 0.1667, 0.6668, 0.4815], ["Ga", 0.3329, 0.999, 0.4815], ["Ga", 0.166, 0.1666, 0.4813], ["Ga", 0.333, 0.5, 0.4804], ["Ga", 0.5001, 0.8334, 0.48], ["Ga", 0.4988, 0.3321, 0.4808], ["Ga", 0.6672, 0.6662, 0.4802], ["Ga", 0.8345, 0.0004, 0.4807], ["Ga", 0.6662, 0.1673, 0.4812], ["Ga", 0.8338, 0.5003, 0.4812], ["Ga", 0.0002, 0.8337, 0.4812], ["Ga", 0.0006, 0.3348, 0.4808], ["N", 0.0, 0.5, 0.4686], ["N", 0.1667, 0.8333, 0.4686], ["N", 0.0, 0.0, 0.4686], ["N", 0.1667, 0.3333, 0.4686], ["N", 0.3333, 0.6667, 0.4686], ["N", 0.3333, 0.1667, 0.4686], ["N", 0.5, 0.5, 0.4686], ["N", 0.6667, 0.8333, 0.4686], ["N", 0.5, 0.0, 0.4686], ["N", 0.6667, 0.3333, 0.4686], ["N", 0.8333, 0.6667, 0.4686], ["N", 0.8333, 0.1667, 0.4686], ["Ga", 0.0, 0.5, 0.4317], ["Ga", 0.1667, 0.8333, 0.4317], ["Ga", 0.0, 0.0, 0.4317], ["Ga", 0.1667, 0.3333, 0.4317], ["Ga", 0.3333, 0.6667, 0.4317], ["Ga", 0.3333, 0.1667, 0.4317], ["Ga", 0.5, 0.5, 0.4317], ["Ga", 0.6667, 0.8333, 0.4317], ["Ga", 0.5, 0.0, 0.4317], ["Ga", 0.6667, 0.3333, 0.4317], ["Ga", 0.8333, 0.6667, 0.4317], ["Ga", 0.8333, 0.1667, 0.4317], ["N", 0.1667, 0.6667, 0.4196], ["N", 0.3333, 1.0, 0.4196], ["N", 0.1667, 0.1667, 0.4196], ["N", 0.3333, 0.5, 0.4196], ["N", 0.5, 0.8333, 0.4196], ["N", 0.5, 0.3333, 0.4196], ["N", 0.6667, 0.6667, 0.4196], ["N", 0.8333, 1.0, 0.4196], ["N", 0.6667, 0.1667, 0.4196], ["N", 0.8333, 0.5, 0.4196], ["N", 0.0, 0.8333, 0.4196], ["N", 1.0, 0.3333, 0.4196], ["Ga", 0.1667, 0.6667, 0.3826], ["Ga", 0.3333, 1.0, 0.3826], ["Ga", 0.1667, 0.1667, 0.3826], ["Ga", 0.3333, 0.5, 0.3826], ["Ga", 0.5, 0.8333, 0.3826], ["Ga", 0.5, 0.3333, 0.3826], ["Ga", 0.6667, 0.6667, 0.3826], ["Ga", 0.8333, 1.0, 0.3826], ["Ga", 0.6667, 0.1667, 0.3826], ["Ga", 0.8333, 0.5, 0.3826], ["Ga", 0.0, 0.8333, 0.3826], ["Ga", 1.0, 0.3333, 0.3826], ["N", 0.0, 0.5, 0.3705], ["N", 0.1667, 0.8333, 0.3705], ["N", 0.0, 0.0, 0.3705], ["N", 0.1667, 0.3333, 0.3705], ["N", 0.3333, 0.6667, 0.3705], ["N", 0.3333, 0.1667, 0.3705], ["N", 0.5, 0.5, 0.3705], ["N", 0.6667, 0.8333, 0.3705], ["N", 0.5, 0.0, 0.3705], ["N", 0.6667, 0.3333, 0.3705], ["N", 0.8333, 0.6667, 0.3705], ["N", 0.8333, 0.1667, 0.3705], ["Ga", 0.0, 0.5, 0.3336], ["Ga", 0.1667, 0.8333, 0.3336], ["Ga", 0.0, 0.0, 0.3336], ["Ga", 0.1667, 0.3333, 0.3336], ["Ga", 0.3333, 0.6667, 0.3336], ["Ga", 0.3333, 0.1667, 0.3336], ["Ga", 0.5, 0.5, 0.3336], ["Ga", 0.6667, 0.8333, 0.3336], ["Ga", 0.5, 0.0, 0.3336], ["Ga", 0.6667, 0.3333, 0.3336], ["Ga", 0.8333, 0.6667, 0.3336], ["Ga", 0.8333, 0.1667, 0.3336], ["N", 0.1667, 0.6667, 0.3215], ["N", 0.3333, 1.0, 0.3215], ["N", 0.1667, 0.1667, 0.3215], ["N", 0.3333, 0.5, 0.3215], ["N", 0.5, 0.8333, 0.3215], ["N", 0.5, 0.3333, 0.3215], ["N", 0.6667, 0.6667, 0.3215], ["N", 0.8333, 1.0, 0.3215], ["N", 0.6667, 0.1667, 0.3215], ["N", 0.8333, 0.5, 0.3215], ["N", 0.0, 0.8333, 0.3215], ["N", 1.0, 0.3333, 0.3215], ["H", 0.3333, 1.0, 0.3022], ["H", 0.1667, 0.1667, 0.3022], ["H", 0.3333, 0.5, 0.3022], ["H", 0.5, 0.8333, 0.3022], ["H", 0.6667, 0.6667, 0.3022], ["H", 0.6667, 0.1667, 0.3022], ["H", 0.8333, 0.5, 0.3022], ["H", 0.0, 0.8333, 0.3022], ["H", 1.0, 0.3333, 0.3022], ["Ga", 0.0025, 0.5049, 0.998], ["Ga", 0.1698, 0.8328, 0.9982], ["Ga", 0.0002, 0.9974, 0.0016], ["Ga", 0.1672, 0.3349, 0.0009], ["Ga", 0.34, 0.6716, 0.9979], ["Ga", 0.3332, 0.1675, 0.0011], ["Ga", 0.4996, 0.4996, 0.0001], ["Ga", 0.6679, 0.8317, 0.9996], ["Ga", 0.4984, 0.0003, 0.001], ["Ga", 0.6673, 0.3358, 0.0027], ["Ga", 0.8355, 0.6642, 0.0003], ["Ga", 0.8301, 0.164, 0.9995], ["N", 0.1716, 0.6674, 0.0109], ["N", 0.3305, 0.9996, 0.0123], ["N", 0.1643, 0.1665, 0.0126], ["N", 0.335, 0.5036, 0.0118], ["N", 0.5044, 0.8356, 0.012], ["N", 0.4986, 0.3343, 0.0132], ["N", 0.6682, 0.665, 0.012], ["N", 0.8328, 1.0, 0.012], ["N", 0.6664, 0.1671, 0.0121], ["N", 0.8384, 0.5012, 0.0128], ["N", 0.0035, 0.8305, 0.012], ["N", 0.9975, 0.3342, 0.0104], ["Ga", 0.1677, 0.6669, 0.0481], ["Ga", 0.3321, 0.9993, 0.049], ["Ga", 0.1664, 0.1667, 0.0493], ["Ga", 0.3341, 0.5015, 0.0487], ["Ga", 0.5004, 0.833, 0.0488], ["Ga", 0.4994, 0.3338, 0.0495], ["Ga", 0.6669, 0.6664, 0.0488], ["Ga", 0.8326, 0.9998, 0.0489], ["Ga", 0.6666, 0.1663, 0.0491], ["Ga", 0.8351, 0.501, 0.0492], ["Ga", 0.0011, 0.8324, 0.0488], ["Ga", 0.9993, 0.334, 0.0483], ["N", 0.0, 0.5, 0.0611], ["N", 0.1667, 0.8333, 0.0611], ["N", 0.0, 0.0, 0.0611], ["N", 0.1667, 0.3333, 0.0611], ["N", 0.3333, 0.6667, 0.0611], ["N", 0.3333, 0.1667, 0.0611], ["N", 0.5, 0.5, 0.0611], ["N", 0.6667, 0.8333, 0.0611], ["N", 0.5, 0.0, 0.0611], ["N", 0.6667, 0.3333, 0.0611], ["N", 0.8333, 0.6667, 0.0611], ["N", 0.8333, 0.1667, 0.0611], ["Ga", 0.0, 0.5, 0.0981], ["Ga", 0.1667, 0.8333, 0.0981], ["Ga", 0.0, 0.0, 0.0981], ["Ga", 0.1667, 0.3333, 0.0981], ["Ga", 0.3333, 0.6667, 0.0981], ["Ga", 0.3333, 0.1667, 0.0981], ["Ga", 0.5, 0.5, 0.0981], ["Ga", 0.6667, 0.8333, 0.0981], ["Ga", 0.5, 0.0, 0.0981], ["Ga", 0.6667, 0.3333, 0.0981], ["Ga", 0.8333, 0.6667, 0.0981], ["Ga", 0.8333, 0.1667, 0.0981], ["N", 0.1667, 0.6667, 0.1102], ["N", 0.3333, 1.0, 0.1102], ["N", 0.1667, 0.1667, 0.1102], ["N", 0.3333, 0.5, 0.1102], ["N", 0.5, 0.8333, 0.1102], ["N", 0.5, 0.3333, 0.1102], ["N", 0.6667, 0.6667, 0.1102], ["N", 0.8333, 1.0, 0.1102], ["N", 0.6667, 0.1667, 0.1102], ["N", 0.8333, 0.5, 0.1102], ["N", 0.0, 0.8333, 0.1102], ["N", 1.0, 0.3333, 0.1102], ["Ga", 0.1667, 0.6667, 0.1471], ["Ga", 0.3333, 1.0, 0.1471], ["Ga", 0.1667, 0.1667, 0.1471], ["Ga", 0.3333, 0.5, 0.1471], ["Ga", 0.5, 0.8333, 0.1471], ["Ga", 0.5, 0.3333, 0.1471], ["Ga", 0.6667, 0.6667, 0.1471], ["Ga", 0.8333, 1.0, 0.1471], ["Ga", 0.6667, 0.1667, 0.1471], ["Ga", 0.8333, 0.5, 0.1471], ["Ga", 0.0, 0.8333, 0.1471], ["Ga", 1.0, 0.3333, 0.1471], ["N", 0.0, 0.5, 0.1592], ["N", 0.1667, 0.8333, 0.1592], ["N", 0.0, 0.0, 0.1592], ["N", 0.1667, 0.3333, 0.1592], ["N", 0.3333, 0.6667, 0.1592], ["N", 0.3333, 0.1667, 0.1592], ["N", 0.5, 0.5, 0.1592], ["N", 0.6667, 0.8333, 0.1592], ["N", 0.5, 0.0, 0.1592], ["N", 0.6667, 0.3333, 0.1592], ["N", 0.8333, 0.6667, 0.1592], ["N", 0.8333, 0.1667, 0.1592], ["Ga", 0.0, 0.5, 0.1961], ["Ga", 0.1667, 0.8333, 0.1961], ["Ga", 0.0, 0.0, 0.1961], ["Ga", 0.1667, 0.3333, 0.1961], ["Ga", 0.3333, 0.6667, 0.1961], ["Ga", 0.3333, 0.1667, 0.1961], ["Ga", 0.5, 0.5, 0.1961], ["Ga", 0.6667, 0.8333, 0.1961], ["Ga", 0.5, 0.0, 0.1961], ["Ga", 0.6667, 0.3333, 0.1961], ["Ga", 0.8333, 0.6667, 0.1961], ["Ga", 0.8333, 0.1667, 0.1961], ["N", 0.1667, 0.6667, 0.2082], ["N", 0.3333, 1.0, 0.2082], ["N", 0.1667, 0.1667, 0.2082], ["N", 0.3333, 0.5, 0.2082], ["N", 0.5, 0.8333, 0.2082], ["N", 0.5, 0.3333, 0.2082], ["N", 0.6667, 0.6667, 0.2082], ["N", 0.8333, 1.0, 0.2082], ["N", 0.6667, 0.1667, 0.2082], ["N", 0.8333, 0.5, 0.2082], ["N", 0.0, 0.8333, 0.2082], ["N", 1.0, 0.3333, 0.2082], ["H", 0.3333, 1.0, 0.2275], ["H", 0.1667, 0.1667, 0.2275], ["H", 0.3333, 0.5, 0.2275], ["H", 0.5, 0.8333, 0.2275], ["H", 0.6667, 0.6667, 0.2275], ["H", 0.6667, 0.1667, 0.2275], ["H", 0.8333, 0.5, 0.2275], ["H", 0.0, 0.8333, 0.2275], ["H", 1.0, 0.3333, 0.2275], ["Nb", 0.841, 0.3672, 0.8984], ["O", 0.9912, 0.1881, 0.6085], ["O", 0.6787, 0.3294, 0.8813], ["O", 0.2869, 0.1208, 0.5645], ["Nb", 0.2373, 0.6112, 0.6361], ["Nb", 0.5541, 0.7719, 0.8636], ["O", 0.354, 0.078, 0.8705], ["O", 0.3758, 0.7027, 0.9636], ["O", 0.5704, 0.338, 0.6142], ["O", 0.733, 0.9187, 0.6034], ["O", 0.7347, 0.9153, 0.8738], ["O", 0.1551, 0.7841, 0.8657], ["O", 0.9922, 0.505, 0.5671], ["O", 0.0507, 0.9219, 0.7129], ["Hf", 0.4946, 0.2054, 0.8981], ["O", 0.1758, 0.1386, 0.6119], ["O", 0.293, 0.9773, 0.6124], ["O", 0.1307, 0.1389, 0.6637], ["O", 0.1278, 0.8078, 0.5663], ["Nb", 0.7441, 0.084, 0.932], ["O", 0.3603, 0.4768, 0.9218], ["O", 0.9503, 0.7833, 0.9251], ["O", 0.0275, 0.89, 0.7728], ["O", 0.799, 0.474, 0.6561], ["O", 0.8438, 0.3147, 0.6101], ["O", 0.4939, 0.4977, 0.9642], ["O", 0.8143, 0.5283, 0.6041], ["Nb", 0.8174, 0.8309, 0.5875], ["O", 0.5919, 0.163, 0.6444], ["Nb", 0.9682, 0.6288, 0.6725], ["Nb", 0.2992, 0.3089, 0.946], ["O", 0.8232, 0.6691, 0.5647], ["O", 0.1624, 0.4495, 0.6078], ["O", 0.5003, 0.3284, 0.9278], ["O", 0.0406, 0.8229, 0.6676], ["O", 0.2613, 0.4656, 0.6495], ["Nb", 0.3359, 0.5093, 0.5852], ["O", 0.862, 0.9924, 0.923], ["O", 0.4117, 0.8133, 0.8695], ["O", 0.6761, 0.2006, 0.919], ["O", 0.6417, 0.3714, 0.5636], ["O", 0.1791, 0.8192, 0.9626], ["O", 0.1722, 0.7819, 0.9177], ["Nb", 0.6153, 0.477, 0.5884], ["Hf", 0.4979, 0.6815, 0.9366], ["O", 0.3265, 0.1916, 0.9671], ["O", 0.4033, 0.6771, 0.6083], ["Hf", 0.0203, 0.1239, 0.897], ["O", 0.1863, 0.3444, 0.9662], ["O", 0.834, 0.6563, 0.9649], ["O", 0.1146, 0.3845, 0.825], ["O", 0.1688, 0.3705, 0.5644], ["O", 0.4173, 0.4334, 0.6041], ["O", 0.0263, 0.5445, 0.9069], ["Nb", 0.0055, 0.6499, 0.9368], ["O", 0.982, 0.8292, 0.6034], ["Nb", 0.542, 0.853, 0.5871], ["Nb", 0.2306, 0.7014, 0.8888], ["Nb", 0.3784, 0.4687, 0.8834], ["O", 0.5851, 0.9106, 0.9299], ["O", 0.8659, 0.1933, 0.5627], ["O", 0.3543, 0.7995, 0.6475], ["O", 0.1055, 0.5835, 0.6613], ["O", 0.1834, 0.306, 0.8793], ["O", 0.9044, 0.2295, 0.9073], ["O", 0.4514, 0.5722, 0.8534], ["O", 0.525, 0.9558, 0.6125], ["O", 0.0801, 0.9991, 0.8823], ["O", 0.0081, 0.538, 0.9632], ["Nb", 0.3532, 0.8767, 0.9416], ["Nb", 0.1825, 0.0244, 0.7395], ["O", 0.6761, 0.8064, 0.9649], ["O", 0.6771, 0.8245, 0.5618], ["Nb", 0.7205, 0.3399, 0.6307], ["Nb", 0.8424, 0.9516, 0.8396], ["O", 0.5242, 0.6707, 0.8951], ["O", 0.9352, 0.0434, 0.8081], ["Nb", 0.1774, 0.9611, 0.8582], ["O", 0.1911, 0.0172, 0.8238], ["O", 0.2079, 0.5368, 0.8744], ["Nb", 0.1188, 0.2694, 0.6395], ["O", 0.9327, 0.8596, 0.8437], ["O", 0.9206, 0.3885, 0.8658], ["O", 0.4014, 0.0222, 0.9194], ["O", 0.1117, 0.6526, 0.6127], ["O", 0.4678, 0.9912, 0.9672], ["O", 0.951, 0.6002, 0.704], ["O", 0.2814, 0.9508, 0.7467], ["Nb", 0.4124, 0.988, 0.6377], ["O", 0.6659, 0.3711, 0.9692], ["O", 0.6726, 0.6556, 0.9298], ["Nb", 0.1669, 0.0129, 0.5903], ["Nb", 0.6529, 0.4806, 0.9449], ["O", 0.8064, 0.4921, 0.9242], ["Nb", 0.992, 0.6541, 0.5888], ["Nb", 0.978, 0.3097, 0.5875], ["O", 0.523, 0.9649, 0.5634], ["Nb", 0.0881, 0.029, 0.7943], ["O", 0.3847, 0.6781, 0.5633], ["O", 0.9552, 0.142, 0.8587], ["O", 0.6775, 0.6608, 0.6023], ["O", 0.196, 0.1526, 0.7694], ["O", 0.4885, 0.5039, 0.5624], ["O", 0.972, 0.9563, 0.9678], ["Nb", 0.1633, 0.0148, 0.6827], ["O", 0.2793, 0.1334, 0.7097], ["O", 0.9891, 0.9794, 0.5665], ["O", 0.3497, 0.7246, 0.9174], ["O", 0.9826, 0.2712, 0.654], ["Nb", 0.0646, 0.3504, 0.8557], ["O", 0.6533, 0.8235, 0.8308], ["O", 0.8004, 0.1394, 0.9643], ["Nb", 0.8449, 0.836, 0.9448], ["O", 0.1701, 0.1851, 0.9231], ["O", 0.4469, 0.3524, 0.8825], ["O", 0.3181, 0.0154, 0.6659]]}, "definitions": "The barrier for holes is the channel's valence edge less the insulator's, and that for electrons is the insulator's conduction edge less the channel's. By our own rule, the glass's valence edge passes over one filled level for every 20 anions, which in oxides usually puts it 0.2 to 0.7 eV under the highest, and with nitrogen can put it further. Its conduction edge passes over up to as many empty levels that are spread over fewer than ten atoms.", "run_times": ["r²SCAN and HSE06 on the channel's crystal (4 atoms): 11 s on 16 vCPUs (Intel Xeon).", "melt, quench and vibrations of the glass with PET-MAD, 6 runs (100 atoms): 1,700 to 2,120 s each on 4 vCPUs (AMD EPYC).", "r²SCAN relaxation of the glass in the DFT code, 6 runs (100 atoms): 446 to 1,122 s each on 16 vCPUs (AMD EPYC, Intel Xeon).", "levels of the glass in the DFT code, once with HSE06 and twice with dielectric-dependent PBE0, 6 runs (100 atoms): 338 to 763 s each on 16 vCPUs (AMD EPYC, Intel Xeon).", "melt and quench of the insulator on the channel with PET-MAD, 10 runs (284 atoms): 696 to 1,613 s each on 16 vCPUs (AMD EPYC, Intel Xeon).", "r²SCAN relaxation of the stack in the DFT code, 10 runs (374 atoms): 501 to 813 s each on 16 vCPUs (AMD EPYC, Intel Xeon)."]}